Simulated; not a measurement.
{"formula": "Na3PS4", "space_group": "P-42_1c", "property": "the electronic and static permittivities, Born charges and optical vibrations at Γ", "method": {"name": "the dielectric response, starting from the crystal as relaxed in PBEsol", "program": "our DFT code", "run_in": "PBEsol", "as_run": ["Our DFT code calculated the response to a field and the vibrations at Γ by perturbation theory in PBEsol, for the relaxed crystal."], "by_quantity": ["birefringence: PBEsol, of the electrons alone, at long wavelengths; in size", "refractive index: PBEsol, of the electrons alone, at long wavelengths"], "in_general": "Perturbation theory gives the electronic permittivity and, except in most magnets, the Born charges. Where it can't take the ground state's functional, another stands in. Harmonic vibrations give the ions' part. Against measurements, r²SCAN's electronic permittivity was typically 5% off (HSE06's 2%), at worst 31% high or 66% low, and the top frequency 3%. Across 120 crystals, r²SCAN's static permittivity was typically 4% off below 20, and 21% above. Our DFT code gives the electrons' response and force constants. A repeat uses VASP. Our own scripts take slopes where runs give only forces or Berry phases, impose symmetry and sum rules, find the modes, and apply Gonze and Lee's formulas."}, "notes": ["Our DFT code calculated the response to a field and the vibrations at Γ by perturbation theory in PBEsol, for the relaxed crystal."], "structure": {"cell": {"a": 6.894, "c": 7.031}, "sites": [["Na", "2a", 0, 0, 0], ["Na", "4d", 0, 0.5, 0.0742], ["P", "2b", 0, 0, 0.5], ["S", "8e", 0.1542, 0.1908, 0.3321]], "relaxed_in": "PBEsol", "starting_structure": "a measured one from the Crystallography Open Database"}, "values": {"electronic_permittivity": 4.32, "static_permittivity": 10.1, "refractive_index": 2.079, "birefringence": 0.01, "lowest_optical_vibration_at_Γ_in_cm⁻¹": 27, "highest_vibration_at_Γ_without_the_longitudinal_shift_in_cm⁻¹": 551, "highest_vibration_at_Γ_with_the_longitudinal_shift_in_cm⁻¹": 551}, "notes_on_the_results": {"notes": ["Electronic permittivity ε∞, with the ions held: 4.33 in the plane of a and b and 4.29 along c, with a mean of 4.32. Well below the gap and above the vibrations, the mean gives a refractive index of 2.079, and the birefringence is 0.010, with the lower index for a field along c.", "Born charges in e, as means over directions: Na1 +1.23 (principal values +1.11, +1.11 and +1.47), Na2 +1.18 (principal values +1.05, +1.07 and +1.40), P +2.75, S −1.58 (principal values −2.24, −1.27 and −1.24).", "Static permittivity, with the ions free and the cell held: 10.4 in the plane of a and b and 9.53 along c, with a mean of 10.1. Of the 5.81 that the ions add to the mean, 1.40 comes from the vibration at 77 cm⁻¹ (kinetic energy 61% Na and 31% S), 1.09 from that at 93 cm⁻¹ (46% S and 44% Na) and 0.98 from that at 92 cm⁻¹ (83% Na and 13% S). The polar vibrations' mean frequency, weighted by what each adds and taken over inverse squares, is 103 cm⁻¹. That leaves out those under 77 cm⁻¹, which together add only 0.09.", "Optical vibrations at Γ, without the longitudinal shift, run from 27 to 551 cm⁻¹, and number 45. The lowest one's kinetic energy is 66% Na and 32% S, and the highest one's 65% P and 34% S. With the field that a long polar wave brings, the highest frequency in any direction is 551 cm⁻¹."]}, "run_times": {"this_calculation": ["Our DFT code, PBEsol DFPT Γ-point phonons, permittivity and Born charges with their ground state (16 atoms, 48 k-points, further k-points of its own for the field's response): 78 s on 16 vCPUs (Intel Xeon)."]}}